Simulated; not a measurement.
{"formula": "NiSi", "space_group": "Pnma", "property": "electric field gradients and quadrupole couplings", "method": {"name": "r²SCAN", "program": "our DFT code", "known_error": "In our tests on 74 crystals, 83 quadrupole couplings of various elements lay typically 10% from the measured ones, and within 25% four times in five, though small ones can be far off."}, "notes": ["The gradients are for atoms at rest. Vzz is the tensor's principal value of largest size. A coupling is the size of eQVzz/h, for the isotope's tabulated quadrupole moment Q (Stone, IAEA, INDC(NDS)-0833, 2021).", "The gradient at Ni is less sure than the known error says. In our repeats of gradients over 0.3 × 10²¹ V/m² that passed our other checks, our DFT code's and VASP's sizes differed by over a quarter at 17 of 48 sites of Ni and 12 of 44 of Ir, against 4% of all others."], "caution": "Some of these results are doubtful; see the notes after them.", "structure": {"cell": {"a": 5.105, "b": 3.353, "c": 5.559}, "sites": [["Ni", "4c", 0.0079, 0.25, 0.1888], ["Si", "4c", 0.1787, 0.25, 0.584]], "relaxed_in": "r²SCAN", "starting_structure": "a measured one from the Crystallography Open Database"}, "values": {"sites": {"Ni": {"Vzz_1e21_V_per_m2": -1.23, "asymmetry": 0.31, "Vzz_axis": "at 35° to its shortest bond (to Si)", "isotope": "61Ni", "quadrupole_coupling_size_MHz": 4.81, "highest_NQR_line_MHz": 2.44}, "Si": {"Vzz_1e21_V_per_m2": 2.04, "asymmetry": 0.88}}}, "ground_state": {"method": "r²SCAN", "program": "our DFT code", "energy_above_hull_meV_per_atom": 0, "magnetic_order": "none"}, "notes_on_the_results": {"notes": ["By Löwdin's projections, Ni's d orbitals hold 8.88 electrons, and dxy + dx²−y² − (dxz + dyz)/2 − dz² is −0.01, with z along the axis of Vzz. These counts move charge from anions to cations, so they compare only between sites with like neighbours, and to about 0.03 electron. A positive imbalance makes Vzz more positive, but uneven p orbitals, which aren't counted, often outweigh it.", "At Si, a coarser mesh of k-points may change the gradient by up to a quarter, or by 0.04 × 10²¹ V/m² where it is small.", "Where the asymmetry is near 1, Vzz's sign and axis say little.", "The remaining notes are on the crystal's structure and ground state.", "Learned potentials relaxed some other structures of this formula and put them higher, and DFT didn't calculate them, so one may still be lower."]}, "run_times": {"this_property": ["Our DFT code, r²SCAN single point with electric field gradients, 2 runs (8 atoms): 17 s (1,872 k-points) and 32 s (4,114 k-points) on 16 vCPUs (AMD EPYC).", "Our DFT code, r²SCAN single point (8 atoms, 924 k-points): 34 s on 4 vCPUs (AMD EPYC).", "Together these used 15 vCPU-minutes."]}}